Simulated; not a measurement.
{"formula": "CdC2H3PO3·H2O", "space_group": "Pmn2_1", "property": "large polarons", "method": {"name": "r²SCAN+rVV10, by Fröhlich's model and Feynman's solution of it, from the band masses, the Born charges and the vibrations at Γ, with the response to a field in r²SCAN", "program": "dft", "known_error": "In our tests on six simple semiconductors and halides, the electrons' coupling lay within 20% of the value that follows from measurements in five (listed by Devreese, arXiv:cond-mat/0004497) and was half of it in CuCl (whose measured phonon we took from memory), and holes, edges of d or f bands and compounds of Pb, Bi or Po weren't tested."}, "notes": ["Masses are in electron masses, at the polar phonons' energy from each band edge, and α is the Fröhlich coupling. The model leaves out short-range forces, which can trap a carrier whatever its α.", "Here k is in the reciprocal vectors of the cell that is given.", "The remaining notes are on the crystal's structure and ground state.", "The gap in r²SCAN+rVV10 is typically 20 to 30% too narrow, by our tests."], "caution": "The crystal's structure or ground state is in some doubt; see the notes after the results.", "values": {"electron_frohlich_coupling": 4.04, "electron_polaron_binding_meV": 174, "electron_polaron_mass_m_e": null, "hole_frohlich_coupling": 6.6, "hole_polaron_binding_meV": null, "hole_polaron_mass_m_e": null, "mean_longitudinal_polar_phonon_meV": 39}, "structure": {"cell": {"a": 5.8, "b": 8.842, "c": 5.05}, "sites": [["Cd", "2a", 0, 0.039, 0], ["H", "2a", 0, 0.407, 0.2966], ["H", "2a", 0, 0.5965, 0.1406], ["H", "2a", 0, 0.5283, 0.7352], ["H", "4b", 0.1333, 0.2013, 0.5482], ["C", "2a", 0, 0.5289, 0.3195], ["C", "2a", 0, 0.5958, 0.5556], ["P", "2a", 0, 0.7972, 0.5768], ["O", "2a", 0, 0.2094, 0.6662], ["O", "2a", 0, 0.8567, 0.2966], ["O", "4b", 0.2129, 0.8517, 0.7371]], "relaxed_in": "r²SCAN+rVV10", "starting_structure": "a measured one from the Crystallography Open Database"}, "ground_state": {"method": "r²SCAN+rVV10", "program": "dft", "energy_above_hull_meV_per_atom": 140, "magnetic_order": "none"}, "notes_on_the_results": {"notes": ["ε∞ is 2.80 and ε₀ is 6.38, and 1/ε∞ − 1/ε₀, as a mean over directions, is 0.194. The longitudinal polar modes that screen most lie between 13 and 130 meV. One mean stands for them only roughly.", "Electrons, at Γ: the conductivity mass is 1.2, and α uses ⟨√m⟩² = 1.2. Summed over the polar modes, α is 4.04, and with a mean phonon of 41 meV the length √(ħ/2mω) is 9.0 Å. The polaron is bound by 174 meV, and its mass is 4.5. With the band's anisotropy, the coupling adds to the polaron's mass, to first order, as α = 5.33 would in a round band. By direction and band, the masses run from about 0.63 to 6.5 or more, so one mass stands for them only roughly. The conductivity mass and the polaron's mass are unsure, since they depend on how the band is interpolated and averaged between the calculated directions. The band is no ellipsoid, and by a rough estimate its warping could change the polaron's mass by over a fifth. So the polaron's mass counts as no value.", "Holes, at the zone-boundary point k = (0, 0.5, 0): the conductivity mass is 2.9, and α uses ⟨√m⟩² = 2.9. Summed over the polar modes, α is 6.60, and with a mean phonon of 40 meV the length √(ħ/2mω) is 5.7 Å. The polaron is bound by 302 meV, and its mass is 48. With the band's anisotropy, the coupling adds to the polaron's mass, to first order, as α = 8.04 would in a round band. By direction and band, the masses run from about 1.9 to 13 or more, so one mass stands for them only roughly. The polaron's binding and mass count as no value, since so strongly coupled a carrier may well trap itself and hop, which a large polaron's model doesn't describe.", "Each band within 0.12 eV of an edge is calculated out to 0.4 Å⁻¹ from it, and interpolated smoothly between the calculated directions. The conductivity mass is from the carriers' mean squared speed in those bands, by Boltzmann's weights. Their kT is set to two fifths of the phonons' energy, so that a parabolic band's current would be carried at that energy.", "For the coupling and the range of masses, a band is taken as a parabola in each direction, which understates α and the polaron's mass where it flattens further out. Where it doesn't reach the phonons' energy, the parabola is fitted where it comes nearest to that, and is rough. In the coupling, a split-off band counts by its Boltzmann factor at 300 K, or is left out if it's over 0.04 eV away and flat in some direction. A polaron's mass is the conductivity mass times the factor that Feynman's whole solution gives for the ellipsoid that best fits its band.", "The remaining notes are on the crystal's structure and ground state.", "The crystal's relaxation moved far from the starting structure.", "Its volume ends 10% smaller and its cell's b ends 10% shorter than in the measured structure from which it began. The calculation leaves out thermal and zero-point expansion."]}, "run_times": {"this_property": ["r²SCAN+rVV10 finite-difference Γ-point phonons with their ground state (26 atoms, 36 k-points): 1.8 min on 16 vCPUs (AMD EPYC).", "r²SCAN DFPT permittivity and Born charges with their ground state (26 atoms, 36 k-points, further k-points of its own for the field's response): 10 s on 16 vCPUs (AMD EPYC).", "r²SCAN+rVV10 single point with band energies, 2 runs (26 atoms, 36 k-points, bands at 56 k-points): 9 to 11 s each on 16 vCPUs (AMD EPYC).", "Together these used 36 vCPU-minutes."]}}